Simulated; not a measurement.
{"subject": "Diffusion of Br along the coincidence interface of Mo(110) with Ti-terminated TiN(111)", "series": ["Solutes and the host's own atoms diffusing along the coincidence interface of Mo(110) with Ti-terminated TiN(111), in which the moving element changes", "Diffusion of Br along interfaces of Mo (bcc), in which the liner or cap changes"], "method": "Plane-wave PAW r²SCAN, at a cutoff of 510 eV, with no spin–orbit coupling, zero-point energy, tunnelling or entropy. The periodic cell has 175 sites and one defect, 7.7 Å from its images. Its size is fixed, as are the atoms at its second interface, 13.5 Å away through the Mo and 9.6 Å on the other side. The perfect crystal's cell has 128 sites, and meshes that are about as dense. A learned potential proposed the defect's forms and the hops between them, some of several atoms at once, from 4.5 Å into the Mo, where heights are negative, to 1.0 Å beyond the interface. The guest wasn't tried on the sites of the TiN or inside that, where it may lie lower. An optimiser of ours then relaxed on r²SCAN's forces the forms that might be lowest, and the forms and saddles of the lowest routes, aiming at 0.03 eV/Å, on 4 k-points and with a Gaussian smearing of 0.25 eV. Those runs had no spin. Hops in which atoms pass from site to site in a ring round the cell were left out. Each relaxed hop was traced from end to end, in steps that move no atom by more than about 1 Å, so a short one may have no points but its ends and its top. No frequencies were calculated. Each energy is a single point on 24 k-points, with a search for lower electronic states, extrapolated from a smearing of 0.15 eV. There the program solves a few k-points and interpolates to the rest, and the search's trials take a coarser mesh. The other methods are such single points on r²SCAN's deciding structures, on 24 k-points, scaled to their own volume of Mo: PBEsol (480 eV, lengths × 0.9932) and RPBE (480 eV, lengths × 1.008). Lengths, charges and moments are r²SCAN's. A route is a chain of hops that carries Br on without end, at least partly along the named direction, and its migration barrier is its highest point over that defect's lowest form. A guest and its vacancy or extra atom travel together, within about half the cell's width, so routes on which they part are left out. Each activation energy counts from the lowest state in its own cell, so where the interface binds the mover it can have a higher one than the crystal and still carry more. An activation energy adds the cost of forming that defect from the lowest state of Br in the same cell, with the host's atoms taken from or given to the perfect crystal.", "known_errors": "In random cases without a gap, a second search, twice as hard and on another potential, changed the easiest direction's value by 0.03 eV on average (2% of the mean value), and by over 0.1 eV in 4 of 32, and the other direction's by 0.02 eV on average (1% of the mean value), and by over 0.1 eV in 3 of 32. In tests, mostly of metals' grain boundaries, a new search in a cell of about twice the area changed the easiest direction's value by 0.15 eV on average (8% of the mean value), and by over 0.1 eV in 7 of 12, and the other direction's by 0.13 eV on average (6% of the mean value), and by over 0.1 eV in 3 of 11. One ordered boundary or interface at 0 K isn't a real one, which is more disordered and has many routes.", "lab_check": "This sort missed its lab check, of activation energies along wires' interfaces. Differences between liners or caps were off by 0.39 eV, or 128% of their measured size. Real liners and caps are often amorphous, and ours are crystals.", "clean_interface": {"method": "r²SCAN", "surface_cells_of_wire_and_partner": [14, 13], "angle_between_their_shortest_lattice_vectors_deg": 0.8, "wire_strain_percent": 0, "partner_principal_strains_percent": [0.2, -2.7], "wire_thickness_A": 13.5, "partner_thickness_A": 9.7, "wire_atoms_in_a_full_layer": 14, "wire_atoms_added_at_the_interface": 0, "wires_outer_layers": [{"atoms": 14, "spacing_from_the_partners_first_layer_A": 2.35}], "pairs_across_the_interface": {"Mo-N": {"shortest_A": 3.59}, "Mo-Ti": {"shortest_A": 2.71, "within_3.77_A": {"pairs_per_nm2": 51.9, "mean_A": 3.07}}}, "work_of_separation_J_m2": 5.09, "work_of_parting_one_layer_within_the_wire_J_m2": 6.05, "found_by": "learned potentials' searches over translations and the number of the wire's atoms, with the lowest forms relaxed in r²SCAN. The orientation and termination were chosen, and the interface was kept sharp."}, "in_the_perfect_crystal": [{"defect": "Br on a site", "searched": {"PET-MAD": {"starts": 5, "forms": 1}, "r²SCAN": {"forms": 1}}, "forms": [{"form": "A", "Br": {"neighbours_A": {"Mo": [2.75, 2.75, 2.75, 2.75, 2.75, 2.75, 2.75, 2.76, 3.2, 3.2, 3.2, 3.2, 3.2, 3.2]}, "next_atom_beyond_those_A": 4.45, "Voronoi_volume_A3": 16.1, "from_the_nearest_Mo_site_A": 0.0, "Bader_charge_e": -0.71}, "over_the_lowest_form_eV": {"r²SCAN": 0.0}}], "lowest_form_over_the_lowest_state_of_Br_here_eV": {"r²SCAN": 0.0, "PBEsol": 0.0, "RPBE": 0.0}}, {"defect": "Br in place of Mo, with one Mo vacancy", "searched": {"PET-MAD": {"starts": 25, "forms": 6, "paths": 17}, "r²SCAN": {"forms": 2, "paths": 1}}, "forms": [{"form": "A", "Br": {"neighbours_A": {"Mo": [2.66, 2.67, 2.67, 2.67, 2.67, 2.68]}, "next_atom_beyond_those_A": 3.44, "Voronoi_volume_A3": 19.8, "from_the_nearest_Mo_site_A": 1.34, "Bader_charge_e": -0.66}, "emptiest_Mo_site_before_it_was_emptied": {"neighbours_A": {"Mo": [2.73, 2.73, 2.73, 2.73, 2.73, 2.73, 2.73, 2.73, 3.15, 3.15, 3.15, 3.15, 3.15, 3.15]}, "next_atom_beyond_those_A": 4.46, "Voronoi_volume_A3": 15.6}, "nearest_atom_to_that_site_now_A": 1.38, "Br_to_that_A": 1.38, "over_the_lowest_form_eV": {"r²SCAN": 0.0}}, {"form": "B", "Br": {"neighbours_A": {"Mo": [2.68, 2.69, 2.74, 2.75, 2.77, 2.77, 2.84, 2.85, 3.11, 3.13, 3.19, 3.2, 3.26, 3.28]}, "next_atom_beyond_those_A": 4.39, "Voronoi_volume_A3": 16.2, "from_the_nearest_Mo_site_A": 0.11, "Bader_charge_e": -0.71}, "emptiest_Mo_site_before_it_was_emptied": {"neighbours_A": {"Mo": [2.73, 2.73, 2.73, 2.73, 2.73, 2.73, 2.73, 2.73, 3.15, 3.15, 3.15, 3.15, 3.15, 3.15]}, "next_atom_beyond_those_A": 4.46, "Voronoi_volume_A3": 15.6}, "nearest_atom_to_that_site_now_A": 2.7, "Br_to_that_A": 4.35, "over_the_lowest_form_eV": {"r²SCAN": 1.41}}], "lowest_form_over_the_lowest_state_of_Br_here_eV": {"r²SCAN": 1.67, "PBEsol": 1.96, "RPBE": 1.62}, "main_hops": [{"hop": 1, "between_forms": ["A", "B"], "atoms_that_move_A": [["Mo", 2.73], ["Br", 1.29]], "Br_at_the_top": {"neighbours_A": {"Mo": [2.6, 2.61, 2.64, 2.66, 2.83, 2.96, 2.97, 2.98, 3.05, 3.06]}, "next_atom_beyond_those_A": 3.35, "Voronoi_volume_A3": 17.0, "Bader_charge_e": -0.68}, "top_over_its_two_ends_eV": {"r²SCAN": [2.3, 0.89]}, "top_over_the_lowest_form_eV": {"r²SCAN": 2.3}}], "lowest_route_in_any_direction": {"hops_in_a_repeat": 4, "repeat_A": 3.15, "highest_hop": 1, "migration_barrier_eV": {"r²SCAN": 2.3, "PBEsol": 2.03, "RPBE": 2.01}}}, {"defect": "Br as an interstitial, or on a site beside an interstitial Mo atom", "searched": {"PET-MAD": {"starts": 65, "forms": 6, "paths": 272}, "r²SCAN": {"forms": 2, "paths": 1, "further_tops_looked_at": 6}}, "forms": [{"form": "A", "Br": {"neighbours_A": {"Mo": [2.25, 2.28, 2.28, 2.51, 2.53]}, "next_atom_beyond_those_A": 3.05, "Voronoi_volume_A3": 13.8, "from_the_nearest_Mo_site_A": 1.34, "Bader_charge_e": -0.8}, "host_atoms_well_off_their_sites": 1, "over_the_lowest_form_eV": {"r²SCAN": 0.0}}, {"form": "B", "Br": {"neighbours_A": {"Mo": [2.26, 2.26, 2.3, 2.3]}, "next_atom_beyond_those_A": 2.79, "Voronoi_volume_A3": 13.5, "from_the_nearest_Mo_site_A": 1.66, "Bader_charge_e": -0.8}, "over_the_lowest_form_eV": {"r²SCAN": 0.07}}], "lowest_form_over_the_lowest_state_of_Br_here_eV": {"r²SCAN": 5.1, "PBEsol": 5.25, "RPBE": 4.87}, "main_hops": [{"hop": 1, "between_forms": ["B", "A"], "atoms_that_move_A": [["Br", 0.79]], "Br_at_the_top": {"neighbours_A": {"Mo": [2.26, 2.27, 2.29, 2.3]}, "next_atom_beyond_those_A": 2.79, "Voronoi_volume_A3": 13.5, "Bader_charge_e": -0.79}, "top_over_its_two_ends_eV": {"r²SCAN": [0.0, 0.06]}, "top_over_the_lowest_form_eV": {"r²SCAN": 0.06}}], "lowest_route_in_any_direction": {"hops_in_a_repeat": 8, "repeat_A": 3.15, "highest_hop": 1, "migration_barrier_eV": {"r²SCAN": 0.06, "PBEsol": 0.12, "RPBE": 0.09}}}], "at_the_interface": [{"defect": "Br on a site", "searched": {"PET-MAD": {"starts": 44, "forms": 28}, "r²SCAN": {"forms": 7}}, "forms": [{"form": "A", "Br": {"height_A": -0.74, "neighbours_A": {"Ti": [2.56, 2.61, 2.73], "Mo": [2.61, 2.66, 2.84, 2.89, 3.11, 3.11]}, "next_atom_beyond_those_A": 3.41, "Voronoi_volume_A3": 17.1, "from_the_nearest_Mo_site_A": 0.64, "Bader_charge_e": -0.9}, "over_the_lowest_form_eV": {"r²SCAN": 0.0}}, {"form": "B", "Br": {"height_A": -0.74, "neighbours_A": {"Ti": [2.6, 2.61, 2.67], "Mo": [2.65, 2.65, 2.85, 2.9, 3.04, 3.11]}, "next_atom_beyond_those_A": 3.37, "Voronoi_volume_A3": 17.0, "from_the_nearest_Mo_site_A": 0.58, "Bader_charge_e": -0.91}, "over_the_lowest_form_eV": {"r²SCAN": 0.02}}, {"form": "C", "Br": {"height_A": -0.75, "neighbours_A": {"Ti": [2.51, 2.63, 2.82], "Mo": [2.58, 2.69, 2.85, 2.89, 3.08, 3.15]}, "next_atom_beyond_those_A": 3.38, "Voronoi_volume_A3": 17.2, "from_the_nearest_Mo_site_A": 0.68, "Bader_charge_e": -0.89}, "over_the_lowest_form_eV": {"r²SCAN": 0.05}}], "lowest_form_over_the_lowest_state_of_Br_here_eV": {"r²SCAN": 0.0, "PBEsol": 0.0, "RPBE": 0.0}}, {"defect": "Br in place of Mo, with one Mo vacancy", "searched": {"PET-MAD": {"starts": 312, "forms": 208, "paths": 341}, "r²SCAN": {"forms": 15, "paths": 17, "further_tops_looked_at": 3}}, "forms": [{"form": "A", "Br": {"height_A": -0.78, "neighbours_A": {"Ti": [2.61, 2.65, 2.65], "Mo": [2.69, 2.85, 2.91, 3.05, 3.15]}, "next_atom_beyond_those_A": 3.48, "Voronoi_volume_A3": 20.2, "from_the_nearest_Mo_site_A": 1.11, "Bader_charge_e": -0.84}, "emptiest_Mo_site_before_it_was_emptied": {"height_A": -1.21, "neighbours_A": {"Mo": [2.68, 2.68, 2.69, 2.71, 2.74, 2.75, 3.12, 3.14, 3.19, 3.22], "Ti": [2.73, 3.05, 3.12]}, "next_atom_beyond_those_A": 3.61, "Voronoi_volume_A3": 16.2}, "nearest_atom_to_that_site_now_A": 1.78, "Br_to_that_A": 1.78, "over_the_lowest_form_eV": {"r²SCAN": 0.0}}, {"form": "B", "Br": {"height_A": -0.78, "neighbours_A": {"Ti": [2.59, 2.64, 2.68], "Mo": [2.67, 2.86, 2.87, 3.09, 3.17]}, "next_atom_beyond_those_A": 3.46, "Voronoi_volume_A3": 20.2, "from_the_nearest_Mo_site_A": 1.3, "Bader_charge_e": -0.85}, "emptiest_Mo_site_before_it_was_emptied": {"height_A": -1.2, "neighbours_A": {"Mo": [2.66, 2.69, 2.71, 2.71, 2.73, 2.75, 3.13, 3.14, 3.15, 3.22], "Ti": [2.72, 3.0, 3.15]}, "next_atom_beyond_those_A": 3.6, "Voronoi_volume_A3": 16.1}, "nearest_atom_to_that_site_now_A": 1.58, "Br_to_that_A": 1.58, "over_the_lowest_form_eV": {"r²SCAN": 0.01}}, {"form": "C", "Br": {"height_A": -0.77, "neighbours_A": {"Ti": [2.62, 2.62, 2.67], "Mo": [2.69, 2.84, 2.95, 2.96, 3.21]}, "next_atom_beyond_those_A": 3.5, "Voronoi_volume_A3": 20.2, "from_the_nearest_Mo_site_A": 0.95, "Bader_charge_e": -0.84}, "emptiest_Mo_site_before_it_was_emptied": {"height_A": -1.19, "neighbours_A": {"Mo": [2.68, 2.7, 2.72, 2.73, 2.74, 2.76, 3.12, 3.15, 3.2, 3.22], "Ti": [2.74, 2.94, 3.27]}, "next_atom_beyond_those_A": 3.61, "Voronoi_volume_A3": 16.4}, "nearest_atom_to_that_site_now_A": 1.97, "Br_to_that_A": 1.97, "over_the_lowest_form_eV": {"r²SCAN": 0.07}}, {"form": "D", "Br": {"height_A": -0.74, "neighbours_A": {"Mo": [2.51, 2.57, 2.77], "Ti": [2.55, 2.6, 2.66]}, "next_atom_beyond_those_A": 3.1, "Voronoi_volume_A3": 18.9, "from_the_nearest_Mo_site_A": 0.96, "Bader_charge_e": -0.86}, "emptiest_Mo_site_before_it_was_emptied": {"height_A": -1.21, "neighbours_A": {"Mo": [2.68, 2.68, 2.69, 2.71, 2.74, 2.75, 3.12, 3.14, 3.19, 3.22], "Ti": [2.73, 3.05, 3.12]}, "next_atom_beyond_those_A": 3.61, "Voronoi_volume_A3": 16.2}, "nearest_atom_to_that_site_now_A": 2.39, "Br_to_that_A": 2.42, "over_the_lowest_form_eV": {"r²SCAN": 1.0}}, {"form": "E", "Br": {"height_A": -0.88, "neighbours_A": {"Mo": [2.58, 2.78, 2.82, 2.91, 2.92, 3.17], "Ti": [2.63, 2.63, 2.91]}, "next_atom_beyond_those_A": 3.29, "Voronoi_volume_A3": 17.5, "from_the_nearest_Mo_site_A": 0.58, "Bader_charge_e": -0.91}, "emptiest_Mo_site_before_it_was_emptied": {"height_A": -3.42, "neighbours_A": {"Mo": [2.71, 2.72, 2.72, 2.72, 2.73, 2.73, 2.73, 2.75, 3.13, 3.13, 3.13, 3.14, 3.15, 3.16]}, "next_atom_beyond_those_A": 4.42, "Voronoi_volume_A3": 15.6}, "nearest_atom_to_that_site_now_A": 2.64, "Br_to_that_A": 3.24, "over_the_lowest_form_eV": {"r²SCAN": 1.7}}], "lowest_form_over_the_lowest_state_of_Br_here_eV": {"r²SCAN": 1.25, "PBEsol": 1.43, "RPBE": 1.15}, "main_hops": [{"hop": 1, "between_forms": ["one that isn't listed", "E"], "atoms_that_move_A": [["Mo", 2.65], ["Br", 1.28]], "Br_at_the_top": {"height_A": -0.95, "neighbours_A": {"Ti": [2.61, 2.61, 3.25], "Mo": [2.71, 2.75, 2.78, 2.81, 2.95, 3.07, 3.19, 3.22]}, "next_atom_beyond_those_A": 3.37, "Voronoi_volume_A3": 17.0, "Bader_charge_e": -0.91}, "top_over_the_lowest_form_eV": {"r²SCAN": 2.37}}, {"hop": 2, "between_forms": ["C", "E"], "atoms_that_move_A": [["Mo", 2.89]], "Mo_at_the_top": {"height_A": -1.89, "neighbours_A": {"Br": [2.5], "Mo": [2.54, 2.69, 2.69, 2.84, 2.89, 2.9]}, "next_atom_beyond_those_A": 3.33, "Voronoi_volume_A3": 19.1, "Bader_charge_e": 0.0}, "top_over_its_two_ends_eV": {"r²SCAN": [2.32, 0.69]}, "top_over_the_lowest_form_eV": {"r²SCAN": 2.39}}, {"hop": 3, "between_forms": ["B", "D"], "atoms_that_move_A": [["Mo", 2.94], ["Br", 1.7]], "Br_at_the_top": {"height_A": -0.83, "neighbours_A": {"Ti": [2.55, 2.62, 2.89], "Mo": [2.6, 2.68, 2.71, 2.82, 2.95, 2.98], "N": [3.22]}, "next_atom_beyond_those_A": 3.31, "Voronoi_volume_A3": 16.3, "Bader_charge_e": -0.9}, "top_over_its_two_ends_eV": {"r²SCAN": [2.4, 1.42]}, "top_over_the_lowest_form_eV": {"r²SCAN": 2.42}}], "lowest_route_along_[-111]": {"hops_in_a_repeat": 15, "repeat_A": {"[-111]": 7.28, "[1-12]": 2.57}, "highest_hop": 3, "migration_barrier_eV": {"r²SCAN": 2.42, "PBEsol": 2.18, "RPBE": 2.23}}, "lowest_route_along_[1-12]": {"hops_in_a_repeat": 15, "repeat_A": {"[-111]": 7.28, "[1-12]": 2.57}, "highest_hop": 3, "migration_barrier_eV": {"r²SCAN": 2.42, "PBEsol": 2.18, "RPBE": 2.23}}}, {"defect": "Br as an interstitial, or on a site beside an interstitial Mo atom", "searched": {"PET-MAD": {"starts": 332, "forms": 79, "paths": 519}, "r²SCAN": {"forms": 14, "paths": 14, "further_tops_looked_at": 30}}, "forms": [{"form": "A", "Br": {"height_A": -0.36, "neighbours_A": {"Mo": [2.31, 2.32, 2.48, 2.53], "Ti": [2.33, 2.35]}, "next_atom_beyond_those_A": 2.91, "Voronoi_volume_A3": 12.8, "from_the_nearest_Mo_site_A": 1.77, "Bader_charge_e": -1.1}, "over_the_lowest_form_eV": {"r²SCAN": 0.0}}, {"form": "B", "Br": {"height_A": -0.36, "neighbours_A": {"Mo": [2.3, 2.33, 2.5, 2.51], "Ti": [2.33, 2.36]}, "next_atom_beyond_those_A": 2.92, "Voronoi_volume_A3": 12.8, "from_the_nearest_Mo_site_A": 1.64, "Bader_charge_e": -1.1}, "over_the_lowest_form_eV": {"r²SCAN": 0.05}}, {"form": "C", "Br": {"height_A": -0.36, "neighbours_A": {"Ti": [2.31, 2.38], "Mo": [2.32, 2.32, 2.46, 2.55]}, "next_atom_beyond_those_A": 2.91, "Voronoi_volume_A3": 12.8, "from_the_nearest_Mo_site_A": 1.73, "Bader_charge_e": -1.1}, "over_the_lowest_form_eV": {"r²SCAN": 0.07}}, {"form": "D", "Br": {"height_A": -0.37, "neighbours_A": {"Ti": [2.28, 2.43], "Mo": [2.31, 2.34, 2.42, 2.59]}, "next_atom_beyond_those_A": 2.92, "Voronoi_volume_A3": 12.9, "from_the_nearest_Mo_site_A": 1.55, "Bader_charge_e": -1.08}, "host_atoms_well_off_their_sites": 1, "over_the_lowest_form_eV": {"r²SCAN": 0.58}}, {"form": "E", "Br": {"height_A": -0.38, "neighbours_A": {"Ti": [2.26, 2.49], "Mo": [2.3, 2.35, 2.39, 2.65]}, "next_atom_beyond_those_A": 2.94, "Voronoi_volume_A3": 13.1, "from_the_nearest_Mo_site_A": 1.45, "Bader_charge_e": -1.05}, "host_atoms_well_off_their_sites": 1, "over_the_lowest_form_eV": {"r²SCAN": 1.61}}], "lowest_form_over_the_lowest_state_of_Br_here_eV": {"r²SCAN": 1.96, "PBEsol": 2.0, "RPBE": 1.97}, "main_hops": [{"hop": 1, "between_forms": ["D", "C"], "atoms_that_move_A": [["Br", 2.97], ["Mo", 1.23]], "Br_at_the_top": {"height_A": -0.51, "neighbours_A": {"Mo": [2.29, 2.34, 2.54], "Ti": [2.32, 2.59, 2.76]}, "next_atom_beyond_those_A": 2.97, "Voronoi_volume_A3": 14.5, "Bader_charge_e": -0.96}, "top_over_its_two_ends_eV": {"r²SCAN": [1.64, 2.16]}, "top_over_the_lowest_form_eV": {"r²SCAN": 2.22}}, {"hop": 2, "between_forms": ["E", "D"], "atoms_that_move_A": [["Br", 2.99], ["Mo", 1.2]], "Br_at_the_top": {"height_A": -0.45, "neighbours_A": {"Mo": [2.32, 2.33, 2.63, 2.84], "Ti": [2.35, 2.42, 2.83]}, "next_atom_beyond_those_A": 2.94, "Voronoi_volume_A3": 14.1, "Bader_charge_e": -0.99}, "top_over_its_two_ends_eV": {"r²SCAN": [0.66, 1.69]}, "top_over_the_lowest_form_eV": {"r²SCAN": 2.27}}], "lowest_route_along_[-111]": {"hops_in_a_repeat": 5, "repeat_A": {"[-111]": 7.28, "[1-12]": 2.57}, "highest_hop": 2, "migration_barrier_eV": {"r²SCAN": 2.27, "PBEsol": 2.22, "RPBE": 2.1}}, "lowest_route_along_[1-12]": {"hops_in_a_repeat": 5, "repeat_A": {"[-111]": 7.28, "[1-12]": 2.57}, "highest_hop": 2, "migration_barrier_eV": {"r²SCAN": 2.27, "PBEsol": 2.22, "RPBE": 2.1}}}], "result": {"in the perfect crystal": {"carried_in_r²SCAN_by": "Br in place of Mo, with one Mo vacancy", "activation_energy_eV": {"r²SCAN": 3.97, "PBEsol": 3.99, "RPBE": 3.63}}, "along [-111]": {"carried_in_r²SCAN_by": "Br in place of Mo, with one Mo vacancy", "activation_energy_eV": {"r²SCAN": 3.67, "PBEsol": 3.61, "RPBE": 3.38}}, "along [1-12]": {"carried_in_r²SCAN_by": "Br in place of Mo, with one Mo vacancy", "activation_energy_eV": {"r²SCAN": 3.67, "PBEsol": 3.61, "RPBE": 3.38}}, "segregation_energy_eV_negative_if_bound": {"r²SCAN": -1.36, "PBEsol": -1.1, "RPBE": -1.16}, "easiest_top_over_the_lowest_state_in_the_perfect_crystal_eV": {"r²SCAN": 2.31, "PBEsol": 2.51, "RPBE": 2.22}, "easiest_direction_less_the_perfect_crystal_eV": {"r²SCAN": -0.3, "PBEsol": -0.38, "RPBE": -0.26}, "agreement": "The methods agree on the sign. In r²SCAN, PBEsol and RPBE the activation energy is lower along the interface. They span 0.12 eV, or 32% of the largest.", "with_the_segregation_energy_counted": {"about": "That difference plus the segregation energy is the change in the activation energy of the flux of Br, while it's dilute and in equilibrium with the perfect crystal. A strongly bound one soon fills its sites, and then gains less.", "easiest_direction_less_the_perfect_crystal_eV": {"r²SCAN": -1.67, "PBEsol": -1.48, "RPBE": -1.41}, "agreement": "The methods agree on the sign. In r²SCAN, PBEsol and RPBE that flux has a lower activation energy along the interface. They span 0.26 eV, or 16% of the largest."}, "log10_rates": {"about": "The common logarithm of (kT/h) exp(−E/kT), per second, with that activation energy as E. The prefactor is assumed, and entropies and correlation are left out, so it may be off by a few powers of ten.", "at_100_C": {"easiest direction": {"r²SCAN": -36.7, "PBEsol": -35.9, "RPBE": -32.8, "spread": 3.9}, "perfect crystal": {"r²SCAN": -40.7, "PBEsol": -41.0, "RPBE": -36.1, "spread": 4.9}}, "at_400_C": {"easiest direction": {"r²SCAN": -14.3, "PBEsol": -13.9, "RPBE": -12.2, "spread": 2.1}, "perfect crystal": {"r²SCAN": -16.6, "PBEsol": -16.7, "RPBE": -14.0, "spread": 2.7}}}}, "structures": {"of": "Br in place of Mo, with one Mo vacancy, at the interface, relaxed in r²SCAN", "cell_A": [[7.2762, 2.5725, 0.0], [-1.819, 12.8626, 0.0], [1.4082, 1.3979, 23.1221]], "interface_at_z_A": 11.56, "symbols": "N N N N N N N N N N N N N Ti Ti Ti Ti Ti Ti Ti Ti Ti Ti Ti Ti Ti Mo Mo Mo Mo Mo Mo Mo Mo Mo Mo Mo Mo Mo Mo Ti Ti Ti Ti Ti Ti Ti Ti Ti Ti Ti Ti Ti N N N N N N N N N N N N N Ti Ti Ti Ti Ti Ti Ti Ti Ti Ti Ti Ti Ti N N N N N N N N N N N N N Ti Ti Ti Ti Ti Ti Ti Ti Ti Ti Ti Ti Ti Mo Mo Mo Mo Mo Mo Mo Mo Mo Mo Mo Mo Mo Mo Mo Mo Mo Mo Mo Mo Mo Mo Mo Mo Mo Mo Mo Mo Mo Mo Mo Mo Mo Mo Mo Mo Mo Mo Mo Mo Mo Mo Mo Mo Mo Mo Mo Mo Mo Mo Mo Mo Mo Mo Mo Mo Mo Mo Mo Mo Mo Mo Mo Mo Mo Mo Mo Mo Br", "lowest_form_A": [[0.02, 13.75, 18.85], [1.5, 11.16, 18.86], [6.19, 3.46, 18.85], [5.85, 13.73, 18.86], [7.36, 11.15, 18.87], [1.68, 6.02, 18.86], [2.94, 13.74, 18.85], [4.42, 11.15, 18.86], [5.99, 8.58, 18.86], [7.6, 6.03, 18.85], [3.03, 8.58, 18.87], [4.64, 6.02, 18.85], [3.26, 3.46, 18.85], [1.85, 2.61, 20.04], [1.47, 12.88, 20.05], [6.18, 5.19, 20.03], [5.85, 15.46, 20.05], [-0.0, 10.3, 20.05], [1.55, 7.74, 20.03], [4.77, 2.6, 20.05], [4.37, 12.88, 20.05], [5.86, 10.31, 20.04], [7.5, 7.76, 20.02], [2.92, 10.3, 20.05], [4.52, 7.74, 20.02], [3.21, 5.19, 20.02], [-0.44, 14.19, 22.39], [3.23, 3.9, 22.43], [2.43, 6.52, 22.39], [1.53, 9.12, 22.4], [0.56, 11.66, 22.37], [5.93, 3.9, 22.41], [5.13, 6.5, 22.4], [4.26, 9.12, 22.4], [3.32, 11.68, 22.38], [2.31, 14.2, 22.38], [7.82, 6.48, 22.42], [6.98, 9.1, 22.39], [6.07, 11.69, 22.39], [5.07, 14.22, 22.37], [4.37, 12.93, 12.79], [6.01, 10.3, 12.75], [1.4, 12.91, 12.72], [2.98, 10.3, 12.72], [4.66, 7.74, 12.74], [6.18, 5.17, 12.72], [0.08, 10.34, 12.77], [1.69, 7.75, 12.74], [3.26, 5.18, 12.72], [4.7, 2.59, 12.72], [0.33, 5.18, 12.73], [1.8, 2.6, 12.73], [5.79, 15.46, 12.73], [2.94, 12.04, 13.88], [4.53, 9.48, 13.89], [0.01, 12.04, 13.94], [1.58, 9.46, 13.92], [3.17, 6.91, 13.91], [4.69, 4.32, 13.92], [5.9, 12.04, 13.89], [0.21, 6.91, 13.9], [1.77, 4.33, 13.92], [3.25, 1.75, 13.93], [6.11, 6.91, 13.91], [7.61, 4.32, 13.93], [4.36, 14.61, 13.94], [2.91, 13.74, 15.12], [4.46, 11.18, 15.12], [-0.02, 13.75, 15.13], [1.53, 11.18, 15.12], [3.09, 8.62, 15.12], [4.63, 6.04, 15.13], [5.85, 13.74, 15.14], [0.12, 8.61, 15.13], [1.69, 6.05, 15.13], [3.22, 3.47, 15.13], [6.02, 8.62, 15.13], [7.56, 6.04, 15.13], [6.14, 3.46, 15.13], [1.48, 12.89, 16.4], [3.01, 10.32, 16.39], [5.82, 15.46, 16.39], [0.07, 10.32, 16.39], [1.63, 7.75, 16.38], [3.19, 5.18, 16.38], [4.41, 12.89, 16.39], [5.95, 10.32, 16.38], [7.52, 7.75, 16.38], [1.79, 2.6, 16.39], [4.58, 7.74, 16.38], [6.13, 5.17, 16.38], [4.72, 2.6, 16.39], [1.47, 14.6, 17.66], [2.98, 12.02, 17.65], [7.63, 4.32, 17.66], [0.05, 12.02, 17.65], [1.56, 9.44, 17.64], [3.12, 6.88, 17.64], [4.4, 14.6, 17.65], [5.9, 12.01, 17.65], [7.45, 9.44, 17.64], [1.75, 4.31, 17.65], [4.5, 9.44, 17.64], [6.07, 6.88, 17.64], [4.69, 4.32, 17.65], [4.6, 14.1, 1.48], [0.96, 1.24, 1.5], [0.06, 3.82, 1.53], [6.45, 8.96, 1.5], [5.52, 11.54, 1.47], [1.87, 14.1, 1.49], [2.78, 3.81, 1.52], [1.9, 6.39, 1.51], [0.98, 8.97, 1.48], [0.06, 11.54, 1.47], [5.5, 3.81, 1.51], [4.62, 6.39, 1.52], [3.72, 8.96, 1.48], [2.79, 11.54, 1.47], [3.7, 12.82, 3.71], [5.52, 15.39, 3.72], [6.43, 5.09, 3.74], [5.52, 7.67, 3.73], [4.62, 10.25, 3.71], [0.97, 12.82, 3.71], [1.89, 2.52, 3.73], [0.97, 5.1, 3.73], [0.06, 7.67, 3.71], [-0.84, 10.24, 3.72], [4.61, 2.52, 3.73], [3.71, 5.09, 3.73], [2.78, 7.67, 3.72], [1.89, 10.25, 3.72], [2.8, 11.53, 5.95], [4.61, 14.09, 5.97], [5.53, 3.8, 5.97], [4.61, 6.38, 5.96], [3.72, 8.96, 5.95], [0.07, 11.52, 5.96], [0.98, 1.22, 5.98], [0.06, 3.8, 5.96], [6.44, 8.96, 5.95], [5.53, 11.53, 5.93], [1.89, 14.09, 5.97], [2.8, 3.8, 5.96], [1.88, 6.38, 5.95], [0.98, 8.96, 5.94], [1.91, 10.23, 8.16], [3.76, 12.83, 8.16], [4.63, 2.52, 8.2], [3.7, 5.07, 8.19], [2.76, 7.64, 8.14], [-0.81, 10.25, 8.15], [5.57, 15.39, 8.2], [6.43, 5.08, 8.2], [5.5, 7.65, 8.17], [4.6, 10.23, 8.14], [1.04, 12.8, 8.21], [1.9, 2.52, 8.2], [0.96, 5.07, 8.18], [0.04, 7.67, 8.15], [0.97, 8.98, 10.34], [1.99, 14.13, 10.38], [2.79, 3.78, 10.41], [1.79, 6.33, 10.37], [4.74, 14.14, 10.37], [5.58, 3.79, 10.41], [4.52, 6.34, 10.39], [3.55, 8.8, 10.34], [0.22, 11.57, 10.37], [1.06, 1.24, 10.41], [7.28, 6.36, 10.4], [6.4, 8.9, 10.37], [4.52, 11.27, 10.78]], "top_of_the_easiest_route_A": [[0.02, 13.75, 18.85], [1.5, 11.16, 18.86], [6.19, 3.46, 18.85], [5.85, 13.73, 18.86], [7.36, 11.15, 18.87], [1.68, 6.02, 18.86], [2.94, 13.74, 18.85], [4.42, 11.15, 18.86], [5.99, 8.58, 18.86], [7.6, 6.03, 18.85], [3.03, 8.58, 18.87], [4.64, 6.02, 18.85], [3.26, 3.46, 18.85], [1.85, 2.61, 20.04], [1.47, 12.88, 20.05], [6.18, 5.19, 20.03], [5.85, 15.46, 20.05], [-0.0, 10.3, 20.05], [1.55, 7.74, 20.03], [4.77, 2.6, 20.05], [4.37, 12.88, 20.05], [5.86, 10.31, 20.04], [7.5, 7.76, 20.02], [2.92, 10.3, 20.05], [4.52, 7.74, 20.02], [3.21, 5.19, 20.02], [-0.44, 14.19, 22.39], [3.23, 3.9, 22.43], [2.43, 6.52, 22.39], [1.53, 9.12, 22.4], [0.56, 11.66, 22.37], [5.93, 3.9, 22.41], [5.13, 6.5, 22.4], [4.26, 9.12, 22.4], [3.32, 11.68, 22.38], [2.31, 14.2, 22.38], [7.82, 6.48, 22.42], [6.98, 9.1, 22.39], [6.07, 11.69, 22.39], [5.07, 14.22, 22.37], [4.4, 12.91, 12.79], [5.95, 10.32, 12.8], [1.43, 12.88, 12.76], [2.99, 10.3, 12.79], [4.63, 7.76, 12.73], [6.17, 5.18, 12.72], [0.0, 10.34, 12.76], [1.64, 7.79, 12.64], [3.25, 5.18, 12.71], [4.71, 2.6, 12.71], [0.31, 5.19, 12.72], [1.8, 2.59, 12.71], [5.78, 15.47, 12.74], [2.94, 12.04, 13.93], [4.51, 9.47, 13.92], [-0.0, 12.04, 13.93], [1.54, 9.48, 13.91], [3.13, 6.92, 13.87], [4.68, 4.33, 13.91], [5.88, 12.03, 13.97], [0.2, 6.91, 13.9], [1.76, 4.33, 13.9], [3.25, 1.74, 13.92], [6.09, 6.91, 13.9], [7.6, 4.33, 13.92], [4.35, 14.61, 13.95], [2.91, 13.75, 15.14], [4.44, 11.17, 15.15], [-0.03, 13.76, 15.12], [1.5, 11.18, 15.14], [3.06, 8.6, 15.12], [4.62, 6.04, 15.12], [5.85, 13.76, 15.15], [0.12, 8.6, 15.14], [1.68, 6.06, 15.11], [3.21, 3.47, 15.12], [6.01, 8.62, 15.13], [7.56, 6.05, 15.12], [6.14, 3.47, 15.12], [1.47, 12.89, 16.4], [3.0, 10.31, 16.4], [5.82, 15.47, 16.4], [0.06, 10.32, 16.4], [1.62, 7.74, 16.38], [3.18, 5.17, 16.37], [4.4, 12.89, 16.4], [5.95, 10.31, 16.39], [7.52, 7.75, 16.37], [1.78, 2.61, 16.38], [4.57, 7.74, 16.38], [6.12, 5.18, 16.38], [4.71, 2.61, 16.38], [1.46, 14.61, 17.65], [2.97, 12.02, 17.66], [7.63, 4.32, 17.65], [0.05, 12.02, 17.66], [1.56, 9.44, 17.65], [3.12, 6.88, 17.64], [4.39, 14.6, 17.66], [5.9, 12.02, 17.65], [7.44, 9.44, 17.64], [1.74, 4.31, 17.64], [4.5, 9.44, 17.65], [6.07, 6.88, 17.64], [4.69, 4.32, 17.65], [4.61, 14.11, 1.48], [0.97, 1.24, 1.5], [0.07, 3.82, 1.53], [6.46, 8.96, 1.5], [5.53, 11.54, 1.47], [1.88, 14.1, 1.49], [2.79, 3.82, 1.52], [1.91, 6.39, 1.51], [0.99, 8.97, 1.47], [0.07, 11.54, 1.47], [5.51, 3.81, 1.51], [4.63, 6.39, 1.52], [3.73, 8.97, 1.48], [2.8, 11.54, 1.46], [3.72, 12.82, 3.71], [5.54, 15.39, 3.71], [6.46, 5.1, 3.73], [5.54, 7.67, 3.72], [4.64, 10.24, 3.7], [0.99, 12.82, 3.71], [1.91, 2.52, 3.74], [0.99, 5.1, 3.74], [0.09, 7.67, 3.71], [-0.83, 10.25, 3.71], [4.63, 2.53, 3.73], [3.72, 5.1, 3.73], [2.81, 7.67, 3.72], [1.91, 10.25, 3.7], [2.84, 11.54, 5.91], [4.64, 14.09, 5.96], [5.55, 3.8, 5.98], [4.64, 6.39, 5.97], [3.74, 8.96, 5.93], [0.09, 11.53, 5.92], [1.01, 1.23, 5.96], [0.1, 3.81, 5.97], [6.47, 8.96, 5.96], [5.56, 11.52, 5.93], [1.91, 14.1, 5.96], [2.82, 3.81, 5.98], [1.91, 6.38, 5.96], [1.01, 8.96, 5.93], [1.95, 10.26, 8.09], [3.8, 12.82, 8.18], [4.67, 2.51, 8.21], [3.73, 5.08, 8.19], [2.79, 7.67, 8.16], [-0.78, 10.23, 8.12], [5.61, 15.39, 8.18], [6.47, 5.09, 8.21], [5.54, 7.66, 8.17], [4.65, 10.24, 8.13], [1.04, 12.8, 8.14], [1.94, 2.51, 8.21], [0.98, 5.09, 8.19], [0.11, 7.68, 8.19], [0.84, 10.58, 10.37], [1.99, 14.09, 10.38], [2.8, 3.79, 10.4], [1.81, 6.35, 10.36], [5.88, 11.65, 10.4], [4.89, 14.2, 10.38], [5.57, 3.8, 10.4], [4.55, 6.38, 10.37], [3.57, 8.88, 10.3], [1.1, 1.17, 10.39], [7.31, 6.35, 10.39], [6.39, 8.95, 10.39], [3.19, 11.81, 10.74]]}, "run_times": ["search for forms and paths on the learned potential PET-MAD, 30 runs (127 to 176 atoms): 2 to 4,480 s each on 8 vCPUs (AMD EPYC 9755).", "search for forms and paths on the learned potential PET-MAD, 2 runs (174 to 176 atoms): 5,944 to 7,901 s each on 16 vCPUs (AMD EPYC 9755).", "force constants on the learned potential PET-MAD, from which DFT's optimiser starts, 22 runs (174 to 176 atoms): 54 to 432 s each on 8 vCPUs (AMD EPYC 9755).", "r²SCAN relaxations of forms, paths and saddles in the DFT code, 30 runs (174 to 176 atoms): 23 to 319 s each on one H100.", "r²SCAN single point, with a search for lower electronic states, in the DFT code, 25 runs (127 to 176 atoms): 35 to 58 s each on one H100.", "PBEsol stresses of the perfect crystal, for its lattice, in the DFT code (1 atoms): 5 s on 16 vCPUs (AMD EPYC).", "PBEsol single point, with a search for lower electronic states, in the DFT code, 15 runs (127 to 176 atoms): 27 to 37 s each on one H100.", "RPBE stresses of the perfect crystal, for its lattice, in the DFT code (1 atoms): 4 s on 16 vCPUs (AMD EPYC).", "RPBE single point, with a search for lower electronic states, in the DFT code, 15 runs (127 to 176 atoms): 19 to 31 s each on one H100.", "r²SCAN single point, with a search for lower electronic states, in the DFT code (175 atoms): 56 s on one H200.", "PBEsol single point, with a search for lower electronic states, in the DFT code (175 atoms): 27 s on one H200.", "RPBE single point, with a search for lower electronic states, in the DFT code (175 atoms): 27 s on one H200.", "r²SCAN relaxations of forms, paths and saddles in the DFT code, 9 runs (127 to 129 atoms): 713 to 4,881 s each on 8 vCPUs (AMD EPYC 9755).", "r²SCAN single point, with a search for lower electronic states, in the DFT code (128 atoms): 387 s on 16 vCPUs (AMD EPYC).", "PBEsol single point, with a search for lower electronic states, in the DFT code (128 atoms): 217 s on 16 vCPUs (AMD EPYC).", "RPBE single point, with a search for lower electronic states, in the DFT code (128 atoms): 160 s on 16 vCPUs (AMD EPYC)."]}